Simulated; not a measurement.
{"formula": "Li2YAcTe4", "space_group": "P2/m", "property": "refractive index and optical absorption", "method": {"name": "r²SCAN+rVV10 by independent particles, moved to HSE06's gap, without excitons, local fields, phonons or spin–orbit coupling", "program": "dft", "known_error": "In our tests on 54 crystals with direct gaps over 1.2 eV, it missed the refractive index measured below the gap by 3% on average, while Abbe numbers were about a quarter too high, and absorption near the edge was often only half the measured."}, "notes": ["If p, d or f levels of Te form a band edge, spin–orbit coupling mixes them, which can brighten a weak or forbidden transition, though not one that parity forbids.", "The onsets share the error of HSE06's gap. In our tests on 150 semiconductors to which it gave 1 to 4 eV, HSE06 missed the measured gap by 0.3 eV on average, and was up to about 1 eV too narrow in ionic ones.", "The remaining notes are on the crystal's structure and ground state.", "The gap in r²SCAN+rVV10 is typically 20 to 30% too narrow, by our tests.", "With spin–orbit coupling a gap in r²SCAN+rVV10 is usually too narrow, so it needn't be nearer the real one than the gap without."], "caution": "Some of these results are doubtful; see the notes after them.", "values": {"refractive_index_at_long_wavelengths": 2.69, "electronic_permittivity": 7.21, "refractive_index_at_589_nm": 3.04, "refractive_index_at_589_nm_by_polarisation": {"perpendicular to the bc plane": 2.95, "along b": 3.07, "along c": 3.09}, "birefringence_at_long_wavelengths": 0.084, "birefringence_at_589_nm": 0.146, "abbe_number": null, "onset_of_direct_absorption_at_1_per_μm_eV": 2.57, "onset_above_band_gap_eV": 0.9, "onset_of_direct_absorption_at_10_per_μm_eV": 2.76, "direct_absorption_at_589_nm_per_μm": 0.085, "efficiency_of_an_ideal_solar_cell_0.5_μm_thick_by_direct_absorption_percent": 8.1}, "structure": {"cell": {"a": 7.536, "b": 4.493, "c": 7.816, "beta": 110.1}, "sites": [["Li", "1a", 0, 0, 0], ["Li", "1f", 0, 0.5, 0.5], ["Y", "1e", 0.5, 0.5, 0], ["Ac", "1g", 0.5, 0, 0.5], ["Te", "2m", 0.2423, 0, 0.7635], ["Te", "2n", 0.2332, 0.5, 0.2266]], "relaxed_in": "r²SCAN+rVV10", "starting_structure": "a calculated one from the Alexandria database"}, "ground_state": {"method": "r²SCAN+rVV10", "program": "dft", "energy_above_hull_meV_per_atom": 48, "magnetic_order": "none"}, "notes_on_the_results": {"notes": ["Every transition is moved up by 0.30 eV, which makes the least direct gap 1.70 eV, as in HSE06. The band gap in HSE06 is 1.67 eV, and without phonons nothing is absorbed between the two.", "The transition across r²SCAN+rVV10's least direct gap, at Γ, is weak: its Kane energy 2|p|²/m is 0.01 eV, as a mean over polarisations. The first transition at that point whose mean Kane energy is 1 eV or more lies 1.07 eV higher.", "Direct absorption that is under 1 per μm, but can still matter in a thick piece, begins at the least direct gap of 1.70 eV.", "The polarisations' onsets lie close together: their spread, from where one reaches 1 per μm to where all do, is 0.06 eV.", "Up to 9 eV, the mean ε₂, smoothed by 0.1 eV, has peaks of 11 at 3.2 eV and 12 at 5.7 eV.", "Light of 589 nm lies above the direct gap, so the index there is the real part of a complex one, which we haven't tested and which can change fast with the wavelength. The mean index rises by 0.5196 from 656 to 486 nm, for an Abbe number of 3.9, which doesn't count, since the crystal absorbs at or near those wavelengths.", "Sunlight (AM1.5G) offers 23.4 mA/cm² above the band gap of 1.67 eV, of which a film 500 nm thick on a mirror, with no reflection at its front, absorbs 6.6. With only the radiative loss of a perfect absorber with that gap, a film's efficiency would be 8.1%.", "Spin–orbit coupling, which is left out, narrows the least direct gap by 0.25 eV, and may move the onsets by as much. The absorption at 589 nm could then be much stronger."]}, "run_times": {"this_property": ["HSE06 single point with band energies (8 atoms, 54 k-points, bands at 5 k-points): 36 s on 16 vCPUs (Intel Xeon).", "r²SCAN+rVV10 single point with independent-particle optics, 2 runs (8 atoms, 80 k-points): 86 s (1 k-point for the optics, 31 empty bands) and 21 min (61 empty bands, k·p interpolation between the k-points) on 4 vCPUs (Intel Xeon).", "Together these used 98 vCPU-minutes."]}}